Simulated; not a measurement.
{"formula": "Mn5Si4O14", "space_group": "P-1", "property": "Bader charges", "method": {"name": "r²SCAN+U (U = 1.7 eV on Mn), with Bader's analysis of the density", "program": "our DFT code", "known_error": "In our tests on over 100 crystals, our DFT code's and VASP's mean charges of an element differed by 0.01 e in the median, and by about 0.3 e at most, in perchlorates, where our DFT code's match a calculation with all the electrons."}, "notes": ["Sites are numbered by element in the order of the structure's list, and are given only where an element's atoms differ by 0.05 e or more.", "A Bader charge is not an oxidation state: in a salt it's usually smaller, and in an alloy it also counts how the atoms share the space.", "Our own script averages the atoms' charges, and gives any maximum of the density on a bond between two like atoms of a non-metal or metalloid to those atoms.", "The remaining notes are on the crystal's structure and ground state.", "In our tests on oxides of divalent Mn or Ni, the gap in r²SCAN with a U was mostly too narrow, by up to 1.8 eV.", "r²SCAN+U can choose the wrong magnetic order, or give one to a crystal that really has none."], "structure": {"cell": {"a": 7.606, "b": 8.911, "c": 9.451, "alpha": 103.88, "beta": 99.88, "gamma": 104.56}, "sites": [["Mn", "2i", 0.1373, 0.0699, 0.2702], ["Mn", "2i", 0.2139, 0.7293, 0.2358], ["Mn", "2i", 0.2598, 0.3045, 0.6033], ["Mn", "2i", 0.2783, 0.1927, 0.9052], ["Mn", "2i", 0.3678, 0.4321, 0.2204], ["Si", "2i", 0.0737, 0.8095, 0.9267], ["Si", "2i", 0.2025, 0.923, 0.5643], ["Si", "2i", 0.271, 0.5618, 0.9139], ["Si", "2i", 0.404, 0.6789, 0.548], ["O", "2i", 0.0144, 0.1635, 0.4452], ["O", "2i", 0.1313, 0.6524, 0.8461], ["O", "2i", 0.1448, 0.9604, 0.8655], ["O", "2i", 0.1534, 0.2278, 0.1139], ["O", "2i", 0.1528, 0.8534, 0.1095], ["O", "2i", 0.2197, 0.9075, 0.3902], ["O", "2i", 0.2045, 0.3724, 0.8031], ["O", "2i", 0.2406, 0.5614, 0.0822], ["O", "2i", 0.2863, 0.1158, 0.6636], ["O", "2i", 0.3021, 0.6175, 0.3682], ["O", "2i", 0.3388, 0.8278, 0.6322], ["O", "2i", 0.3685, 0.258, 0.4312], ["O", "2i", 0.3647, 0.5305, 0.6216], ["O", "2i", 0.4902, 0.6518, 0.936]], "relaxed_in": "r²SCAN+U (U = 1.7 eV on Mn)", "starting_structure": "a calculated one from the Materials Project"}, "values": {"mean_charges_e": {"Mn": 1.68, "Si": 3.32, "O": -1.55}, "charges_of_unlike_sites_e": {"Mn1": 1.57, "Mn2": 1.84, "Mn3": 1.86, "Mn4": 1.56, "Mn5": 1.55, "O1": -1.57, "O2": -1.69, "O3": -1.58, "O4": -1.59, "O5": -1.5, "O6": -1.47, "O7": -1.51, "O8": -1.5, "O9": -1.49, "O10": -1.51, "O11": -1.68, "O12": -1.5, "O13": -1.52, "O14": -1.58}, "mean_basin_volumes_Å3": {"Mn": 10.8, "Si": 2.8, "O": 15.6}}, "ground_state": {"method": "r²SCAN+U", "program": "our DFT code", "energy_above_hull_meV_per_atom": 60, "magnetic_order": "antiferromagnetic"}, "notes_on_the_results": {"notes": ["The basins leave out 3% of the cell, where the density is under 0.001 electrons per bohr³."]}, "run_times": {"this_property": ["Our DFT code, r²SCAN+U single point with Bader charges (92 atoms, 48 k-points, spin-polarised): 7.2 min on 32 vCPUs (Intel Xeon)."]}}